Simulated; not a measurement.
{"formula": "Fe2NiRh9", "space_group": "P4/mmm", "property": "Bader charges", "method": {"name": "r²SCAN, with Bader's analysis of the density", "program": "our DFT code", "known_error": "In our tests on over 100 crystals, our DFT code's and VASP's mean charges of an element differed by 0.01 e in the median, and by about 0.3 e at most, in perchlorates, where our DFT code's match a calculation with all the electrons."}, "notes": ["Sites are numbered by element in the order of the structure's list, and are given only where an element's atoms differ by 0.05 e or more.", "A Bader charge is not an oxidation state: in a salt it's usually smaller, and in an alloy it also counts how the atoms share the space.", "Our own script averages the atoms' charges, and gives any maximum of the density on a bond between two like atoms of a non-metal or metalloid to those atoms.", "Electrons between the atoms, as in an electride, count as an atom's unless the density has a maximum there.", "The remaining notes are on the crystal's structure and ground state.", "r²SCAN puts the magnetic metals Cr, Fe and Co too low in energy beside many of their compounds, so one that has been made can seem unstable, most of all where that element is among its competing phases.", "r²SCAN can give a metal moments that are too large, or that the real one lacks, and can choose the wrong order."], "caution": "The crystal's structure or ground state is in some doubt; see the notes after the results.", "structure": {"cell": {"a": 3.767, "c": 11.298}, "sites": [["Fe", "2g", 0, 0, 0.3333], ["Ni", "1a", 0, 0, 0], ["Rh", "1c", 0.5, 0.5, 0], ["Rh", "2e", 0, 0.5, 0.5], ["Rh", "2h", 0.5, 0.5, 0.3329], ["Rh", "4i", 0, 0.5, 0.1646]], "relaxed_in": "r²SCAN", "starting_structure": "a calculated one from the Alexandria database"}, "values": {"mean_charges_e": {"Fe": 0.78, "Ni": 0.29, "Rh": -0.21}, "charges_of_unlike_sites_e": {"Rh1": -0.11, "Rh2": -0.26, "Rh3": -0.25, "Rh4": -0.18}, "mean_basin_volumes_Å3": {"Fe": 9.8, "Ni": 10.3, "Rh": 14.5}}, "ground_state": {"method": "r²SCAN", "program": "our DFT code", "energy_above_hull_meV_per_atom": 30, "magnetic_order": "antiferromagnetic", "kind_of_order_is_decided_in_this_method": false}, "notes_on_the_results": {"notes": ["The remaining notes are on the crystal's structure and ground state.", "The magnetic order is undecided, since the lowest states are too close to rank with confidence."]}, "run_times": {"this_property": ["Our DFT code, r²SCAN single point with Bader charges (24 atoms, 392 k-points, spin-polarised): 52 s on 16 vCPUs (AMD EPYC)."]}}